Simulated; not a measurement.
{"material": "amorphous Ti₀.₆Al₀.₄O₁.₈ on Ge", "family": "amorphous insulators on silicon, germanium and other cubic channels", "design": {"channel": "Ge", "host": "Ti", "guest": "Al", "share": 0.4, "nitrogen": 0}, "what": "one cell of amorphous Ti₀.₆Al₀.₄O₁.₈", "formula": "Al16Ti24O72", "method": "Quenched from the melt with the learned potential PET-MAD, which also gave the vibrations, and relaxed with its cell in r²SCAN (our DFT code). The gap with vibrations is from one snapshot, so its difference from the gap at rest is noisy. A gap is at Γ. It passes over one filled level for every 20 anions, and up to as many empty ones that are spread over fewer than ten atoms. The optical permittivity is from r²SCAN in VASP.", "check_against_measurements": {"summary": "This method failed its check, against internal photoemission from one group on 12 channels and photoemission from seven groups on silicon. Between channels, a change in the insulator's conduction edge over the channel's valence edge was 0.68 eV off (root mean square), where 0.5 was allowed and predicting no change gives 0.70. A change of insulator was 0.69 eV off for electrons, against 0.64, and 0.87 for holes, against 0.92. Without silica, both were about twice as far off as predicting no change. Against internal photoemission, the conduction edges of insulators other than silica lay 0.5 eV too low on silicon, on average, and 0.5 eV too high on germanium. Barriers for holes were 0.7 eV too high on average, and Al₂O₃'s and HfO₂'s on silicon 0.9 to 2.3 eV too high. Nine of the alloy channels weren't compared, SiGe among them. The channel's gap, which the barrier for electrons subtracts, is unchecked, as are the density, the permittivity and the bonds.", "properties": {}}, "caveats": ["By our own rule, a cell is partly crystallised if its cations' strongest Bragg peak is over half a perfect crystal's. Glassy ones have 0.15 to 0.4 of it, and some lie between.", "The hybrid's gaps of these glasses can miss those of real films by about 2 eV either way. Silica's is 9.9 eV against a measured 8.9 (Afanas'ev and Stesmans, 2000)."], "quench_ps": 14.7, "partly_crystallised": false, "density_g_cm3": 3.367, "optical_permittivity_zz": 4.133, "gap_ev": {"r2scan": 3.431, "hse06": 4.635, "dielectric_dependent_pbe0": 5.328, "dielectric_dependent_pbe0_with_vibrations": 4.997}, "cations": {"Al": {"anions_around": 4.625, "median_bond_angstrom": 1.82}, "Ti": {"anions_around": 5.333, "median_bond_angstrom": 1.92}}, "largest_force_left_ev_angstrom": 0.047, "structure_from_learned_potential": {"lattice_angstrom": [[11.053, 0.0, 0.0], [0.0, 11.053, 0.0], [0.0, 0.0, 11.053]], "sites_fractional": [["O", 0.4373, 0.8048, 0.3434], ["O", 0.1026, 0.648, 0.8351], ["O", 0.8771, 0.2726, 0.6249], ["O", 0.2948, 0.7226, 0.674], ["Ti", 0.1912, 0.0063, 0.8711], ["Ti", 0.7599, 0.2164, 0.1457], ["Al", 0.8094, 0.4111, 0.6655], ["Ti", 0.5663, 0.3736, 0.9925], ["O", 0.3123, 0.2802, 0.9337], ["O", 0.0399, 0.9357, 0.43], ["O", 0.167, 0.0635, 0.1824], ["Ti", 0.0873, 0.4105, 0.5411], ["O", 0.124, 0.5684, 0.5949], ["O", 0.8185, 0.8032, 0.458], ["O", 0.1652, 0.9085, 0.755], ["Ti", 0.2655, 0.3882, 0.037], ["Al", 0.8489, 0.1188, 0.6382], ["O", 0.5663, 0.6257, 0.3064], ["O", 0.2407, 0.8869, 0.999], ["Al", 0.9468, 0.3477, 0.9299], ["O", 0.2139, 0.1537, 0.7659], ["Al", 0.1761, 0.6541, 0.2824], ["O", 0.5298, 0.1029, 0.7358], ["Ti", 0.393, 0.1919, 0.8031], ["O", 0.3626, 0.0394, 0.893], ["O", 0.6222, 0.7124, 0.5353], ["Ti", 0.0764, 0.5738, 0.9991], ["O", 0.8664, 0.3295, 0.0689], ["O", 0.0878, 0.4047, 0.9877], ["O", 0.4628, 0.9027, 0.116], ["O", 0.6675, 0.3699, 0.1802], ["O", 0.5198, 0.3054, 0.8424], ["O", 0.9995, 0.0613, 0.656], ["Al", 0.7724, 0.8006, 0.8336], ["O", 0.2495, 0.6879, 0.4274], ["O", 0.4818, 0.4148, 0.329], ["O", 0.9012, 0.5624, 0.0103], ["O", 0.4156, 0.7519, 0.8901], ["O", 0.8257, 0.9108, 0.932], ["Ti", 0.5396, 0.0687, 0.0852], ["Ti", 1.0, 0.6434, 0.689], ["Ti", 0.689, 0.8654, 0.5318], ["O", 0.6268, 0.2077, 0.0196], ["Ti", 0.539, 0.7831, 0.2133], ["O", 0.7044, 0.4522, 0.4344], ["O", 0.6897, 0.4872, 0.9959], ["O", 0.5806, 0.188, 0.3982], ["O", 0.6505, 0.4449, 0.676], ["Ti", 0.5862, 0.5695, 0.4624], ["O", 0.7792, 0.2225, 0.3097], ["Ti", 0.2818, 0.6419, 0.8245], ["Al", 0.9031, 0.0582, 0.9177], ["Ti", 0.1245, 0.9269, 0.1182], ["O", 0.0099, 0.7854, 0.6227], ["O", 0.2581, 0.5539, 0.9779], ["O", 0.7922, 0.0976, 0.7916], ["O", 0.8508, 0.4298, 0.823], ["Ti", 0.8993, 0.5475, 0.3948], ["Al", 0.4707, 0.0741, 0.4271], ["O", 0.8992, 0.5271, 0.5879], ["Ti", 0.067, 0.2201, 0.7175], ["Ti", 0.8083, 0.9368, 0.1441], ["O", 0.8334, 0.5434, 0.2513], ["Al", 0.4033, 0.8947, 0.9642], ["O", 0.6586, 0.0606, 0.1978], ["O", 0.2461, 0.3143, 0.1892], ["O", 0.2487, 0.4235, 0.4762], ["Ti", 0.2925, 0.8675, 0.3737], ["O", 0.3276, 0.2369, 0.374], ["O", 0.4426, 0.4238, 0.0868], ["O", 0.8493, 0.0922, 0.0678], ["Ti", 0.9424, 0.8435, 0.3517], ["Al", 0.7139, 0.0809, 0.3762], ["O", 0.9632, 0.8664, 0.1691], ["O", 0.0087, 0.6771, 0.3614], ["Al", 0.7984, 0.4702, 0.1179], ["O", 0.5045, 0.5198, 0.8723], ["O", 0.3801, 0.1014, 0.5554], ["O", 0.7646, 0.0452, 0.5316], ["Ti", 0.6435, 0.0189, 0.8015], ["Al", 0.2913, 0.1522, 0.2361], ["Ti", 0.4917, 0.4407, 0.7234], ["Al", 0.7903, 0.5677, 0.8913], ["Al", 0.4633, 0.5351, 0.212], ["Al", 0.3143, 0.3935, 0.3245], ["O", 0.4548, 0.5326, 0.5609], ["O", 0.6957, 0.8189, 0.1712], ["O", 0.0059, 0.426, 0.3964], ["O", 0.3872, 0.3053, 0.6679], ["Al", 0.5317, 0.6564, 0.9469], ["O", 0.5708, 0.9653, 0.9384], ["O", 0.4967, 0.6575, 0.1032], ["Ti", 0.0982, 0.9255, 0.5962], ["O", 0.9789, 0.2036, 0.8679], ["O", 0.6787, 0.6954, 0.9059], ["O", 0.2437, 0.9133, 0.5271], ["O", 0.353, 0.0209, 0.3278], ["Al", 0.6315, 0.3343, 0.3398], ["O", 0.073, 0.3795, 0.7156], ["O", 0.6929, 0.8787, 0.713], ["O", 0.8285, 0.977, 0.305], ["O", 0.4174, 0.1496, 0.1376], ["Ti", 0.2995, 0.2371, 0.5388], ["O", 0.8606, 0.6754, 0.7859], ["O", 0.1313, 0.2372, 0.5493], ["Ti", 0.2916, 0.6044, 0.5665], ["O", 0.3026, 0.5426, 0.2529], ["O", 0.3179, 0.5126, 0.7377], ["O", 0.5916, 0.9592, 0.4273], ["O", 0.0513, 0.0021, 0.9658], ["O", 0.1944, 0.8171, 0.2413], ["O", 0.0978, 0.6174, 0.147]]}, "structure_after_r2scan": {"lattice_angstrom": [[11.103, 0.131, 0.114], [0.131, 11.169, 0.118], [0.114, 0.118, 10.87]], "sites_fractional": [["O", 0.4587, 0.8067, 0.3421], ["O", 0.1044, 0.6496, 0.8312], ["O", 0.8782, 0.2738, 0.6332], ["O", 0.2971, 0.7148, 0.6686], ["Ti", 0.1969, 0.0181, 0.8607], ["Ti", 0.7702, 0.2072, 0.1592], ["Al", 0.8116, 0.4135, 0.6739], ["Ti", 0.5742, 0.3564, 0.0082], ["O", 0.3044, 0.2784, 0.93], ["O", 0.0261, 0.9462, 0.4393], ["O", 0.1707, 0.0668, 0.1849], ["Ti", 0.0813, 0.4199, 0.5387], ["O", 0.1146, 0.5814, 0.5818], ["O", 0.8376, 0.7629, 0.4602], ["O", 0.1831, 0.916, 0.7487], ["Ti", 0.2587, 0.3863, 0.035], ["Al", 0.8572, 0.1196, 0.6373], ["O", 0.5547, 0.6091, 0.2922], ["O", 0.2493, 0.9068, 0.9977], ["Al", 0.9461, 0.3487, 0.9433], ["O", 0.2169, 0.1672, 0.7534], ["Al", 0.1772, 0.6641, 0.2692], ["O", 0.5454, 0.1247, 0.7324], ["Ti", 0.3978, 0.2017, 0.8008], ["O", 0.3684, 0.0467, 0.8765], ["O", 0.629, 0.7071, 0.531], ["Ti", 0.073, 0.5801, 0.9923], ["O", 0.8667, 0.3296, 0.0861], ["O", 0.0841, 0.4081, 0.9948], ["O", 0.469, 0.9025, 0.109], ["O", 0.6657, 0.354, 0.1962], ["O", 0.513, 0.3235, 0.8539], ["O", 0.0079, 0.0673, 0.6635], ["Al", 0.7758, 0.7972, 0.842], ["O", 0.2639, 0.6869, 0.4132], ["O", 0.4562, 0.4062, 0.3174], ["O", 0.8949, 0.5574, 0.026], ["O", 0.4191, 0.771, 0.881], ["O", 0.8325, 0.9031, 0.9406], ["Ti", 0.5456, 0.0637, 0.0899], ["Ti", 0.0037, 0.6505, 0.6951], ["Ti", 0.7032, 0.846, 0.5325], ["O", 0.6369, 0.2006, 0.0243], ["Ti", 0.5409, 0.773, 0.2018], ["O", 0.6655, 0.4291, 0.4444], ["O", 0.6806, 0.483, 0.0074], ["O", 0.5782, 0.1782, 0.3986], ["O", 0.6527, 0.4482, 0.6881], ["Ti", 0.5828, 0.5677, 0.4537], ["O", 0.8024, 0.1886, 0.3147], ["Ti", 0.3026, 0.6275, 0.8176], ["Al", 0.9056, 0.0552, 0.9188], ["Ti", 0.1289, 0.9366, 0.1147], ["O", 0.0078, 0.7987, 0.6393], ["O", 0.2538, 0.5484, 0.9722], ["O", 0.7989, 0.0901, 0.793], ["O", 0.8489, 0.429, 0.8339], ["Ti", 0.9086, 0.5764, 0.4016], ["Al", 0.4729, 0.0641, 0.4397], ["O", 0.8949, 0.5267, 0.5855], ["Ti", 0.0608, 0.2322, 0.7191], ["Ti", 0.8078, 0.9263, 0.1416], ["O", 0.8178, 0.5474, 0.2742], ["Al", 0.4084, 0.9064, 0.9558], ["O", 0.661, 0.0493, 0.2044], ["O", 0.2415, 0.3086, 0.1884], ["O", 0.2451, 0.4275, 0.4788], ["Ti", 0.3056, 0.8637, 0.3672], ["O", 0.3116, 0.2326, 0.3809], ["O", 0.4385, 0.4216, 0.0769], ["O", 0.8518, 0.0835, 0.072], ["Ti", 0.9477, 0.8469, 0.354], ["Al", 0.7152, 0.0686, 0.3858], ["O", 0.9685, 0.8754, 0.1722], ["O", 0.0265, 0.6847, 0.3472], ["Al", 0.7923, 0.468, 0.1375], ["O", 0.4764, 0.5598, 0.8376], ["O", 0.3743, 0.0964, 0.5646], ["O", 0.7766, 0.04, 0.5373], ["Ti", 0.6487, 0.021, 0.7885], ["Al", 0.2947, 0.1494, 0.2389], ["Ti", 0.4922, 0.4452, 0.7161], ["Al", 0.7877, 0.5644, 0.9043], ["Al", 0.4448, 0.531, 0.2007], ["Al", 0.2953, 0.3891, 0.3228], ["O", 0.4546, 0.5347, 0.5558], ["O", 0.6975, 0.8067, 0.1605], ["O", 0.0105, 0.4463, 0.3911], ["O", 0.3992, 0.3059, 0.6584], ["Al", 0.526, 0.6679, 0.937], ["O", 0.578, 0.9756, 0.9318], ["O", 0.4804, 0.6569, 0.0935], ["Ti", 0.0994, 0.9299, 0.5975], ["O", 0.9767, 0.2078, 0.8754], ["O", 0.6781, 0.6934, 0.9127], ["O", 0.24, 0.9071, 0.5139], ["O", 0.3657, 0.0201, 0.3297], ["Al", 0.5952, 0.3292, 0.3454], ["O", 0.0648, 0.3903, 0.7176], ["O", 0.7019, 0.87, 0.7125], ["O", 0.8121, 0.9453, 0.3165], ["O", 0.4213, 0.1503, 0.1346], ["Ti", 0.2918, 0.2331, 0.549], ["O", 0.8624, 0.6696, 0.7954], ["O", 0.1211, 0.2492, 0.5475], ["Ti", 0.2865, 0.6005, 0.5585], ["O", 0.283, 0.5366, 0.2391], ["O", 0.3016, 0.5003, 0.7238], ["O", 0.5964, 0.9546, 0.4514], ["O", 0.0553, 0.0032, 0.9586], ["O", 0.2043, 0.8268, 0.2383], ["O", 0.103, 0.6566, 0.1225]]}, "run_times": ["r²SCAN and HSE06 on the channel's crystal in our DFT code (8 atoms): 44 s on 16 vCPUs (Intel Xeon).", "melt, quench and vibrations of the glass with PET-MAD, 6 runs (112 atoms): 2,667 to 2,996 s each on 4 vCPUs (AMD EPYC).", "r²SCAN relaxation of the glass in our DFT code, 6 runs (112 atoms): 187 to 575 s each on 16 vCPUs (AMD EPYC, Intel Xeon).", "levels of the glass in our DFT code, once with HSE06 and twice with dielectric-dependent PBE0, 6 runs (112 atoms): 313 to 1,207 s each on 16 vCPUs (AMD EPYC, Intel Xeon).", "melt and quench of the insulator on the channel with PET-MAD, 10 runs (244 atoms): 1,110 to 1,631 s each on 16 vCPUs (AMD EPYC, Intel Xeon).", "r²SCAN relaxation of the stack in our DFT code, 10 runs (244 atoms): 225 to 374 s each on 16 vCPUs (AMD EPYC, Intel Xeon)."]}